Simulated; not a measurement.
{"material": "amorphous SiO₂/largely crystalline HfO₂ with an oxide layer of 50% Ho and 50% W", "family": "dipole layers between amorphous silica and largely crystalline hafnia", "design": {"dopant": "W", "codopant": "Ho", "share": 50}, "added_cations_1e14_per_cm2": {"Ho": 3.63, "W": 3.63}, "method": "Learned potentials made this structure. NEP89 quenched the two films, and PET-MAD relaxed them, and then, with every mass set to 25 u, melted the middle of the stack at 5000 K, held it at 3200 K for 4.5 ps, cooled it to 1400 K in 9 ps and then to 100 K, and relaxed it. r²SCAN in our DFT code at 500 eV (PAW, Γ point, dipole correction) then relaxed it for up to 12 steps, towards 0.12 eV/Å. Atoms tagged 0 stayed where the potentials put them, and those tagged 2 moved as one body. The undoped stacks' and crystalline oxides' values were calculated beforehand in our DFT code, with the same PAW files. A threshold shift is the vacuum step of a blank, which is the same stack with a layer of HfO₂, less this stack's. The learned potential is poor for open 4f shells, so it melted Y in place of Ho, and only the DFT relaxation tells the two apart. There Ho is trivalent, with its 4f electrons held in the core, so their levels are left out of the gap.", "check_against_measurements": "This method missed its check: for six elements, differences between mean shifts were 0.32 V off, where 0.25 was allowed and predicting no change gives 0.44. That supports a large change's direction, and not its size. The other quantities are unchecked. No measured shift was compared for Ho. No measured shift was compared for W.", "limits": "There is no silicon channel, gate metal or fixed charge, and the layer was put at the interface by hand. The potentials have no explicit long-range electrostatics. PET-MAD's energies favour large dipoles more than r²SCAN's do, so it probably exaggerates differences between layers. The slab's free faces can set its gap. The melt's height is fixed by an assumed volume for each oxide, which the added thickness mostly repeats.", "note": "This is one small glass. Its step scatters from glass to glass by 0.6 to 1.2 V, depending on the layer, so only the mean of many is a prediction. A state's shares are as our DFT code divides it among the atoms, and another division would give other shares.", "caution": "Some of these results are doubtful; see the notes after them.", "zero_of_the_shifts": "The blank only adds HfO₂ to HfO₂, which should shift nothing, yet its vacuum step lies 0.26 ± 0.05 V from that of the stack with no layer, for an unknown cause. So the zero of these shifts is unsure by about that much, and those from the blank were mostly more negative than the measured ones. This layer's mean shift is negative from the blank and positive from the stack with no layer, so the calculation doesn't show which way it moves a threshold.", "threshold_shift_of_all_cells_V": {"mean": -0.226, "standard_error": 0.082, "cells": 126, "mean_from_the_stack_with_no_layer": 0.037}, "r2SCAN": {"vacuum_step_hafnia_less_silica_eV": -3.263, "slab_gap_eV": 2.325, "highest_filled_state_shares": {"O": 0.96, "Si": 0.03, "Hf": 0.0, "W": 0.0, "Ho": 0.01}, "lowest_empty_state_shares": {"O": 0.37, "Si": 0.0, "Hf": 0.04, "W": 0.55, "Ho": 0.04}, "threshold_shift_V": 2.379, "largest_force_left_eV_per_angstrom": 3.054, "dopants": {"Ho": {"effective_coordination_number": 5.39, "oxygen_bond_angstrom": 2.226, "share_of_its_oxygens_on_Si": 0.14, "share_of_its_oxygens_on_Hf": 0.48}, "W": {"effective_coordination_number": 4.09, "oxygen_bond_angstrom": 1.8, "share_of_its_oxygens_on_Si": 0.06, "share_of_its_oxygens_on_Hf": 0.39}}, "Si_O_Si_bridges": 46, "oxygens_on_one_Si": 4, "O_O_bonds": 0}, "structure_from_the_learned_potentials": {"cell_angstrom": [10.5, 10.5, 30.0], "elements": "O Si O O O O Si O O O Si O O Si O O Si Si Si O O Si O O O Si Si O Si O O O Si O O Si Si O O Si O Si O Si O O O O Si Si O O Si O O Si O O Si O O O O O O O Si O O O Si O O O Hf O O O O O Hf O O Hf O O Hf O O O Hf O O O Hf O O O Hf O Hf O O O O O O O O O O O Hf O O Hf Hf Hf O O Hf O O Hf Hf Hf Hf Hf Hf Hf O O O Hf Hf Hf O O O O O O Hf O O O O W Ho Ho O O O O O O W W O O O Ho O O O O O O Ho W", "tags": "01001000101100110111010010110011010010011000100000010010000101110110111111221222111211221221211221211122211212222211212222212122211111112111121211111111111111111111111111", "positions_angstrom": [[7.891, 5.193, 6.314], [9.305, 1.941, 10.477], [6.822, 0.282, 8.043], [1.609, 0.13, 7.994], [1.84, 1.731, 10.238], [0.536, 1.276, 5.872], [8.693, 3.921, 6.978], [8.406, 7.182, 8.015], [3.287, 8.626, 12.413], [0.491, 7.145, 7.907], [8.995, 4.76, 10.06], [7.819, 1.865, 9.829], [2.058, 3.404, 5.364], [9.74, 7.282, 8.953], [9.927, 6.057, 9.984], [7.155, 8.931, 9.882], [4.563, 2.6, 8.252], [2.733, 7.333, 11.578], [3.691, 4.708, 11.44], [7.629, 5.309, 10.706], [5.439, 8.671, 7.747], [0.146, 8.618, 11.343], [3.94, 5.146, 5.225], [1.858, 6.798, 5.634], [5.505, 6.089, 9.264], [4.308, 0.776, 5.923], [6.154, 5.895, 10.755], [1.201, 9.896, 11.45], [6.03, 9.64, 8.897], [7.02, 7.79, 5.841], [6.411, 9.755, 12.426], [3.498, 0.75, 11.946], [7.302, 1.797, 8.309], [9.99, 8.608, 9.847], [4.41, 7.724, 5.479], [0.564, 7.515, 6.311], [6.075, 8.906, 11.154], [9.622, 7.086, 5.683], [4.414, 2.258, 5.175], [2.527, 10.042, 12.342], [9.366, 1.079, 11.782], [1.221, 1.483, 8.796], [6.127, 2.892, 8.35], [3.434, 6.524, 5.961], [3.14, 5.95, 12.314], [3.928, 3.719, 7.298], [5.436, 10.142, 5.566], [4.317, 1.161, 7.515], [8.194, 6.815, 6.434], [3.628, 3.622, 5.709], [8.135, 2.38, 7.025], [1.139, 7.349, 11.544], [0.884, 2.815, 6.293], [3.536, 6.479, 7.571], [10.153, 1.442, 9.164], [1.424, 10.497, 6.372], [8.848, 4.271, 8.538], [2.868, 0.084, 5.636], [5.616, 8.594, 6.13], [9.623, 3.514, 10.856], [0.703, 9.109, 6.053], [5.926, 7.314, 11.518], [3.257, 4.926, 9.861], [4.97, 9.731, 10.142], [10.112, 3.799, 6.204], [4.229, 2.339, 9.803], [3.89, 6.245, 9.107], [1.507, 2.741, 7.809], [5.3, 4.758, 11.545], [9.586, 8.626, 12.514], [3.21, 2.012, 10.992], [3.33, 7.438, 10.062], [6.793, 8.753, 20.66], [6.598, 6.262, 21.27], [10.072, 0.666, 23.296], [8.325, 10.05, 23.009], [10.112, 0.962, 21.154], [6.573, 9.728, 24.821], [8.323, 7.326, 22.817], [8.32, 2.076, 22.81], [3.341, 5.243, 19.108], [6.688, 1.111, 17.446], [8.223, 3.636, 19.073], [4.821, 8.58, 24.398], [10.16, 6.142, 21.138], [8.332, 6.265, 19.398], [1.321, 8.582, 24.402], [1.321, 4.803, 23.011], [1.44, 0.91, 19.171], [4.821, 10.051, 23.006], [8.321, 3.327, 24.395], [2.907, 3.433, 20.158], [8.322, 4.801, 23.009], [6.944, 5.588, 17.439], [8.456, 7.604, 20.851], [3.073, 2.035, 24.765], [3.076, 7.286, 24.774], [9.68, 0.676, 17.04], [6.572, 5.915, 23.3], [5.043, 6.311, 19.339], [2.377, 2.425, 17.967], [8.296, 7.315, 15.609], [4.819, 4.802, 23.01], [6.568, 7.287, 24.769], [6.571, 2.035, 24.763], [3.08, 8.713, 21.131], [3.091, 1.016, 21.198], [4.818, 7.327, 22.814], [4.727, 9.181, 19.209], [4.819, 2.076, 22.809], [10.068, 2.034, 24.768], [1.321, 10.052, 23.009], [3.071, 0.666, 23.294], [1.318, 7.329, 22.819], [9.922, 0.806, 14.531], [8.269, 2.234, 20.638], [8.323, 8.579, 24.4], [6.672, 4.997, 19.652], [3.07, 9.728, 24.822], [1.318, 2.079, 22.812], [4.82, 3.327, 24.395], [10.073, 9.726, 24.825], [10.069, 7.284, 24.778], [1.375, 7.474, 20.691], [10.071, 5.917, 23.303], [1.084, 2.304, 20.739], [1.32, 3.329, 24.397], [6.573, 0.664, 23.294], [3.07, 5.917, 23.302], [6.547, 10.104, 19.09], [10.111, 8.677, 20.744], [0.715, 3.274, 18.776], [6.531, 3.443, 21.008], [10.001, 4.858, 19.33], [4.757, 2.373, 20.54], [3.023, 10.12, 19.675], [6.571, 4.475, 24.823], [3.109, 6.185, 21.064], [1.933, 6.049, 15.294], [4.014, 1.334, 18.769], [7.538, 10.324, 15.151], [10.071, 4.474, 24.825], [4.909, 7.703, 20.756], [3.069, 4.475, 24.825], [3.322, 6.693, 17.458], [7.847, 2.683, 15.617], [1.339, 6.01, 19.152], [8.235, 7.048, 17.286], [10.193, 10.055, 18.998], [8.367, 10.223, 13.006], [8.303, 0.579, 19.428], [2.031, 10.462, 13.891], [9.69, 8.158, 17.923], [4.769, 4.563, 15.472], [0.915, 9.202, 16.067], [1.655, 8.733, 18.994], [8.076, 1.04, 16.265], [0.925, 0.266, 15.276], [7.219, 8.526, 17.943], [5.19, 3.781, 18.863], [4.402, 7.321, 14.963], [1.02, 7.125, 17.133], [9.947, 3.487, 20.95], [6.198, 0.922, 20.765], [1.815, 1.505, 16.255], [2.983, 4.156, 17.403], [9.746, 5.719, 17.39], [3.121, 3.301, 11.965], [6.179, 3.692, 16.771], [3.656, 6.016, 15.755]]}, "structure_after_r2SCAN": {"cell_angstrom": [10.5, 10.5, 30.0], "elements": "O Si O O O O Si O O O Si O O Si O O Si Si Si O O Si O O O Si Si O Si O O O Si O O Si Si O O Si O Si O Si O O O O Si Si O O Si O O Si O O Si O O O O O O O Si O O O Si O O O Hf O O O O O Hf O O Hf O O Hf O O O Hf O O O Hf O O O Hf O Hf O O O O O O O O O O O Hf O O Hf Hf Hf O O Hf O O Hf Hf Hf Hf Hf Hf Hf O O O Hf Hf Hf O O O O O O Hf O O O O W Ho Ho O O O O O O W W O O O Ho O O O O O O Ho W", "tags": "01001000101100110111010010110011010010011000100000010010000101110110111111221222111211221221211221211122211212222211212222212122211111112111121211111111111111111111111111", "positions_angstrom": [[7.891, 5.193, 6.314], [9.278, 1.948, 10.517], [6.822, 0.282, 8.043], [1.609, 0.13, 7.994], [1.879, 1.651, 10.235], [0.536, 1.276, 5.872], [8.693, 3.921, 6.978], [8.406, 7.182, 8.015], [3.268, 8.561, 12.418], [0.491, 7.145, 7.907], [8.97, 4.764, 10.056], [7.813, 1.858, 9.835], [2.058, 3.404, 5.364], [9.74, 7.282, 8.953], [9.906, 6.059, 9.993], [7.179, 8.944, 9.874], [4.563, 2.6, 8.252], [2.636, 7.308, 11.577], [3.658, 4.693, 11.429], [7.593, 5.293, 10.702], [5.439, 8.671, 7.747], [0.081, 8.675, 11.412], [3.94, 5.146, 5.225], [1.858, 6.798, 5.634], [5.468, 6.141, 9.311], [4.308, 0.776, 5.923], [6.138, 5.928, 10.786], [1.179, 9.924, 11.616], [6.03, 9.64, 8.897], [7.02, 7.79, 5.841], [6.443, 9.795, 12.433], [3.538, 0.724, 11.982], [7.302, 1.797, 8.309], [9.982, 8.597, 9.896], [4.41, 7.724, 5.479], [0.564, 7.515, 6.311], [6.128, 8.938, 11.153], [9.622, 7.086, 5.683], [4.414, 2.258, 5.175], [2.573, 10.013, 12.406], [9.327, 1.151, 11.875], [1.221, 1.483, 8.796], [6.127, 2.892, 8.35], [3.434, 6.524, 5.961], [3.004, 5.9, 12.289], [3.928, 3.719, 7.298], [5.436, 10.142, 5.566], [4.317, 1.161, 7.515], [8.194, 6.815, 6.434], [3.628, 3.622, 5.709], [8.135, 2.38, 7.025], [1.045, 7.382, 11.623], [0.884, 2.815, 6.293], [3.536, 6.479, 7.571], [10.166, 1.44, 9.236], [1.424, 10.497, 6.372], [8.848, 4.271, 8.538], [2.868, 0.084, 5.636], [5.616, 8.594, 6.13], [9.597, 3.529, 10.872], [0.703, 9.109, 6.053], [5.982, 7.351, 11.553], [3.26, 4.898, 9.844], [4.985, 9.722, 10.157], [10.112, 3.799, 6.204], [4.254, 2.323, 9.813], [3.853, 6.249, 9.11], [1.507, 2.741, 7.809], [5.258, 4.819, 11.597], [9.507, 8.749, 12.574], [3.237, 1.96, 10.992], [3.216, 7.406, 10.06], [6.189, 8.872, 21.429], [6.163, 6.356, 21.738], [9.621, 0.81, 23.791], [7.874, 10.194, 23.504], [9.708, 1.091, 21.638], [6.122, 9.872, 25.316], [7.872, 7.47, 23.312], [7.869, 2.221, 23.305], [2.83, 5.272, 19.646], [5.985, 0.47, 17.896], [7.906, 3.742, 19.662], [4.371, 8.724, 24.894], [9.77, 6.268, 21.654], [7.991, 6.263, 19.934], [0.87, 8.726, 24.897], [0.87, 4.948, 23.507], [0.944, 1.025, 19.555], [4.37, 10.195, 23.502], [7.87, 3.472, 24.891], [2.573, 3.658, 20.964], [7.871, 4.945, 23.505], [6.449, 5.694, 18.046], [7.876, 7.738, 21.274], [2.622, 2.179, 25.261], [2.625, 7.43, 25.269], [8.937, 0.963, 17.447], [6.121, 6.059, 23.796], [4.524, 6.294, 19.882], [1.942, 2.408, 18.265], [7.5, 7.461, 16.279], [4.368, 4.947, 23.506], [6.118, 7.431, 25.264], [6.12, 2.18, 25.259], [2.574, 8.856, 21.613], [2.585, 1.119, 21.668], [4.367, 7.472, 23.309], [4.252, 9.246, 19.709], [4.368, 2.221, 23.305], [9.617, 2.178, 25.264], [0.87, 10.196, 23.504], [2.62, 0.81, 23.79], [0.867, 7.474, 23.315], [10.081, 0.404, 14.75], [7.917, 2.342, 21.163], [7.872, 8.724, 24.895], [6.283, 5.035, 20.17], [2.619, 9.872, 25.317], [0.867, 2.223, 23.307], [4.369, 3.472, 24.891], [9.622, 9.87, 25.32], [9.618, 7.428, 25.273], [0.869, 7.635, 21.178], [9.62, 6.062, 23.799], [0.752, 2.381, 21.204], [0.869, 3.474, 24.893], [6.122, 0.808, 23.789], [2.619, 6.062, 23.798], [6.099, 10.161, 19.796], [9.558, 8.779, 21.046], [0.534, 3.51, 19.274], [6.146, 3.514, 21.56], [9.629, 4.949, 19.918], [4.343, 2.506, 21.065], [2.544, 10.22, 20.122], [6.12, 4.62, 25.319], [2.61, 6.35, 21.572], [1.458, 6.599, 15.681], [3.481, 1.473, 19.243], [7.226, 10.78, 15.214], [9.62, 4.619, 25.321], [4.372, 7.77, 21.253], [2.619, 4.62, 25.321], [2.923, 6.838, 17.893], [6.733, 2.753, 16.502], [0.912, 6.178, 19.614], [7.826, 7.106, 17.888], [9.666, 10.185, 19.305], [8.318, 10.346, 13.128], [7.828, 0.721, 19.931], [2.288, 10.38, 14.046], [9.255, 8.41, 18.084], [4.27, 5.332, 15.695], [1.056, 9.278, 16.511], [1.162, 8.873, 19.452], [7.245, 1.064, 16.793], [1.138, 0.152, 15.409], [7.033, 8.468, 19.084], [4.834, 3.779, 19.449], [3.862, 8.148, 15.415], [0.606, 7.322, 17.639], [9.651, 3.6, 21.466], [5.714, 0.994, 21.339], [1.583, 1.627, 16.48], [2.899, 4.071, 17.916], [9.308, 5.877, 17.85], [3.115, 3.27, 11.943], [5.187, 4.131, 17.21], [3.196, 6.748, 16.06]]}, "notes_on_the_results": {"known_limit": "Where our DFT code holds a lanthanide's 4f shell in the core, it uses pslibrary's PAW files with an added f projector. That projector was set by agreement with VASP, so a repeat in VASP isn't wholly independent. "}, "run_times": ["melt and quench of 2 cells with the learned potential PET-MAD, 64 runs (170 atoms): 2,266 to 6,085 s each on 4 vCPUs (AMD EPYC, Intel Xeon).", "r²SCAN relaxation in our DFT code, 127 runs (170 atoms): 151 to 2,371 s each on 16 vCPUs (AMD EPYC, Intel Xeon).", "HSE06 single point in our DFT code, 4 runs (170 atoms): 523 to 592 s each on 16 vCPUs (AMD EPYC)."]}